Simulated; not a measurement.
{"formula": "LaAgOS", "space_group": "P4/nmm", "property": "relaxed structure and formation energy", "method": {"name": "r²SCAN", "program": "dft", "known_error": "On compounds other than oxides and halides in our tests, it missed measured formation enthalpies by 0.06 eV per atom and volumes by 1.6% on average. Its competing phases and elements may have used any of our builds. Put on one zero, their energies agreed within 0.13 meV per atom in nine of ten, but about one magnetic run in fifty ended in another state."}, "notes": ["A learned potential took the relaxation's first steps, and DFT finished it. No distortion of lower symmetry was looked for, except any that an order of spins or orbitals brings, so the crystal may be unstable against one.", "The hull is built from a list of measured and predicted phases of these elements, in the same method. Most of those were relaxed by a learned potential and then loosely by DFT, which in a few left the potential's cell as it was.", "In our tests the cohesive energies of 22 transition metals missed by 0.4 eV per atom on average, and a compound carries its elements' errors in proportion.", "Our list of phases has no other structure of this formula, so none was compared.", "r²SCAN puts Cu's and Ag's filled d levels too high, so such a compound's gap is typically 0.6 to 1.1 eV too narrow, and can close."], "values": {"formation_energy_eV_per_atom": -2.226, "energy_above_hull_meV_per_atom": 0, "cohesive_energy_eV_per_atom": 5.37, "band_gap_eV": 1.77, "gap_is_direct": true, "least_direct_gap_eV": 1.77, "density_g_per_cm3": 6.5, "volume_Å3_per_atom": 18.83, "magnetic_order": "none", "dimensions_of_bonding": 3, "is_polar": false, "nearest_neighbours_Å": {"La–O": 2.38, "Ag–S": 2.68}, "neighbours": {"Ag": "4 S at 2.68 Å and 4 Ag at 2.88 Å [AgS₄ tetrahedron, angles 99 to 115°]", "La": "4 O at 2.38 Å and 4 S at 3.28 Å", "O": "4 La at 2.38 Å", "S": "4 Ag at 2.68 Å and 4 La at 3.28 Å"}, "shortest_distances_of_other_pairs_Å": {"La–La": 3.79, "Ag–La": 3.89}, "lowest_mixture_of_other_formulas": [{"formula": "La2O2S", "space_group": "P-3m1", "share_of_atoms": 0.625, "formation_energy_eV_per_atom": -3.46, "structure_is_from": "the Materials Project"}, {"formula": "Ag2S", "space_group": "Cmcm", "share_of_atoms": 0.375, "formation_energy_eV_per_atom": -0.125, "structure_is_from": "the Materials Project"}], "energy_above_that_mixture_meV_per_atom": -16}, "measured": ["Measured at an unlisted temperature: a = 4.067 Å and c = 9.063 Å (Wilmer et al., MRS Proceedings, 1998; COD 1509432). The relaxed volume is 0.5% larger. In the measured cell, the relaxed fractional coordinates put every atom within 0.03 Å of its measured place.", "Measured: density 6.3 g/cm³ (directly measured, not from X-ray cell, measured density).", "Measured: volume 18.74 Å³/atom (diffraction).", "Measured: volume 18.53 Å³/atom (diffraction)."], "structure": {"origin_choice": 2, "cell": {"a": 4.069, "c": 9.1}, "sites": [["Ag", "2a", 0.75, 0.25, 0], ["La", "2c", 0.25, 0.25, 0.3646], ["O", "2b", 0.75, 0.25, 0.5], ["S", "2c", 0.25, 0.25, 0.8081]], "relaxed_in": "r²SCAN", "before_relaxation": {"source": "a measured one from the Crystallography Open Database", "space_group": "P4/nmm", "origin_choice": 2, "cell": {"a": 4.067, "c": 9.063}, "sites": [["Ag", "2a", 0.75, 0.25, 0], ["La", "2c", 0.25, 0.25, 0.3639], ["O", "2b", 0.75, 0.25, 0.5], ["S", "2c", 0.25, 0.25, 0.8057]]}}, "notes_on_the_results": {"notes": ["Through its 4 S, Ag shares edges with 4 Ag and 4 La, and corners with 4 Ag (Ag–S–Ag 99°) and 8 La. Through its 4 O and 4 S, La shares faces with 4 La, edges with 4 Ag and 4 La, and corners with 8 Ag and 4 La.", "The formation energy is relative to fcc Ag, double hcp La, O₂ molecules and orthorhombic S₈.", "The relaxed crystal is itself among the listed phases, one from the Materials Project, and the Materials Project or the COD lists a sample in its space group.", "No moments survive from a start with parallel spins.", "The band gap is direct, at Γ."]}, "run_times": {"relaxation_and_ground_state": ["r²SCAN single point, 2 runs (8 atoms): 8 s (64 k-points, spin-polarised) and 8 s (256 k-points) on 4 vCPUs (AMD EPYC).", "r²SCAN relaxation (8 atoms, 64 k-points, 6 steps): 8 s on 4 vCPUs (AMD EPYC).", "r²SCAN single point with band energies, 2 runs (8 atoms, 64 k-points): 10 s (bands at 3 k-points) and 15 s (bands at 63 k-points) on 4 vCPUs (AMD EPYC).", "Together these used 3.3 vCPU-minutes."]}}